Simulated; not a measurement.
{"formula": "Ca2InGa", "space_group": "P4/mmm", "property": "Bader charges", "method": {"name": "r²SCAN, with Bader's analysis of the density", "program": "our DFT code", "known_error": "In our tests on over 100 crystals, our DFT code's and VASP's mean charges of an element differed by 0.01 e in the median, and by about 0.3 e at most, in perchlorates, where our DFT code's match a calculation with all the electrons."}, "notes": ["A Bader charge is not an oxidation state: in a salt it's usually smaller, and in an alloy it also counts how the atoms share the space.", "Our own script averages the atoms' charges, and gives any maximum of the density on a bond between two like atoms of a non-metal or metalloid to those atoms.", "Electrons between the atoms, as in an electride, count as an atom's unless the density has a maximum there."], "structure": {"cell": {"a": 3.715, "c": 7.606}, "sites": [["Ca", "2g", 0, 0, 0.2664], ["In", "1c", 0.5, 0.5, 0], ["Ga", "1d", 0.5, 0.5, 0.5]], "relaxed_in": "r²SCAN", "starting_structure": "a calculated one from the Alexandria database"}, "values": {"mean_charges_e": {"Ca": 1.3, "In": -1.22, "Ga": -1.38}, "mean_basin_volumes_Å3": {"Ca": 15.2, "In": 39.5, "Ga": 35.0}}, "ground_state": {"method": "r²SCAN", "program": "our DFT code", "energy_above_hull_meV_per_atom": 32, "magnetic_order": "none"}, "run_times": {"this_property": ["Our DFT code, r²SCAN single point with Bader charges (4 atoms, 1,944 k-points): 17 s on 4 vCPUs (AMD EPYC)."]}}